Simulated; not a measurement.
{"material": "amorphous Si₂₉Ge₂₃S₂₄Se₂₄", "nominal_atomic_percent": {"Ge": 23.0, "S": 24.0, "Se": 24.0, "Si": 29.0}, "how_its_cells_were_made": "A learned potential (a NEP) cooled 6 melts of about 100 atoms (starting temperature 1200 K) at 0.7 K/ps, under 0.3 GPa, and another, PET-MAD, annealed them. VASP, in r²SCAN+rVV10 without spin, then relaxed each glass's atoms and volume at 0 K. The melts were cooled under a load, which was chosen to bring six trial glasses near their measured densities. So fast a quench leaves more disorder than a real glass has, and the composition may really crystallise or unmix.", "cell": "Number 1 of 6. One cell's values scatter about the glass's.", "atoms_in_the_cell": {"Ge": 23, "S": 24, "Se": 24, "Si": 29}, "structure": {"method": "A learned potential's quench, last relaxed in r²SCAN+rVV10 by our DFT code.", "cubic_cell_side_angstrom": 13.814, "positions_angstrom": {"Ge": [[5.58, 5.59, 3.53], [13.16, 2.7, 3.16], [12.99, 1.69, 13.48], [3.14, 3.34, 13.3], [7.14, 1.4, 0.54], [2.24, 4.59, 1.41], [12.44, 4.03, 13.24], [5.32, 5.91, 13.54], [11.24, 6.76, 11.37], [9.41, 1.76, 13.27], [10.42, 3.33, 9.45], [5.77, 3.44, 13.46], [11.79, 4.79, 3.44], [3.99, 6.26, 1.77], [5.14, 3.71, 4.98], [6.36, 13.48, 5.04], [12.36, 0.75, 1.86], [7.2, 13.6, 2.61], [4.33, 6.7, 11.33], [9.26, 2.34, 4.21], [7.01, 2.08, 5.33], [7.92, 5.82, 2.76], [5.33, 7.49, 5.05]], "S": [[2.65, 4.3, 7.85], [3.06, 12.07, 13.78], [4.7, 11.27, 10.74], [12.18, 9.43, 6.66], [0.95, 11.62, 6.41], [5.18, 2.1, 9.91], [10.72, 3.09, 5.84], [10.15, 8.99, 3.16], [7.89, 11.42, 12.19], [8.44, 0.19, 10.23], [13.41, 9.87, 3.55], [5.92, 0.19, 12.82], [3.08, 2.42, 4.71], [3.96, 12.88, 7.48], [11.5, 12.29, 13.58], [3.12, 8.33, 2.31], [9.33, 12.82, 2.44], [3.91, 0.86, 1.75], [6.05, 11.83, 1.72], [1.33, 5.13, 4.71], [12.85, 5.98, 6.91], [3.72, 10.86, 4.47], [6.79, 4.96, 10.05], [3.7, 9.68, 7.81]], "Se": [[0.19, 2.18, 6.98], [1.56, 1.35, 12.8], [10.45, 9.05, 13.06], [11.6, 1.2, 8.93], [5.47, 6.76, 7.33], [12.35, 4.4, 10.86], [1.69, 8.08, 5.83], [7.12, 11.04, 8.42], [13.72, 9.93, 12.29], [7.85, 2.92, 7.42], [11.96, 13.5, 5.08], [11.05, 11.41, 9.94], [10.58, 7.71, 9.19], [0.62, 13.35, 2.37], [9.53, 6.66, 5.97], [2.29, 4.87, 11.49], [8.6, 13.01, 6.0], [12.36, 6.66, 1.78], [7.16, 8.36, 10.96], [7.04, 9.1, 4.67], [8.75, 5.31, 12.88], [7.33, 8.8, 0.86], [2.96, 8.26, 12.77], [0.64, 8.0, 9.18]], "Si": [[4.83, 13.09, 0.57], [1.58, 3.48, 3.35], [11.23, 0.32, 12.53], [12.45, 1.94, 5.29], [7.44, 6.51, 0.54], [6.03, 3.56, 8.6], [3.04, 11.2, 6.48], [8.24, 9.4, 12.7], [1.29, 6.76, 12.52], [10.54, 13.63, 10.35], [6.61, 3.12, 11.2], [10.13, 3.88, 0.3], [9.64, 4.13, 2.61], [4.86, 11.28, 8.61], [2.17, 13.8, 0.84], [11.62, 10.78, 12.07], [9.82, 13.8, 4.28], [0.2, 9.78, 5.62], [13.46, 7.85, 11.25], [8.77, 2.19, 11.0], [6.72, 10.6, 10.61], [11.66, 6.39, 5.22], [12.5, 7.79, 8.05], [1.74, 3.58, 6.11], [12.05, 8.22, 3.74], [4.65, 4.66, 7.13], [8.71, 7.66, 4.09], [3.38, 8.73, 4.39], [0.24, 5.59, 0.49]]}}, "density": {"method": "The volume that VASP's r²SCAN+rVV10 gave after the learned potential's quench.", "known_error": "It was about 4% under the measured density in 32 chalcogenide glasses and films.", "g_per_cm3": 3.24}, "thermal_conductivity": {"method": "Calculated by the harmonic theory of Allen and Feldman, in r²SCAN+rVV10 without spin, by our plane-wave PAW DFT code. That relaxed the cell's atoms again at its volume, to 0.003 eV/Å, and found its force constants by perturbation theory, at 300 eV and Γ. They were interpolated to 4×4×4 wavevectors. The long-ranged forces of the Born charges are left out in this cell, and the levels there are smeared by 0.05 eV. A mode's diffusivity sums its couplings to the others by the heat flux, and we gave that sum's delta function a Gaussian's standard deviation of 0.63 meV, which is four spacings of the lower half of the modes. The modes have Bose–Einstein statistics, and the structure is frozen at every temperature. Anharmonicity, the long free paths of sound waves, any electrons' heat and a film's interfaces are left out.", "known_error": "It usually reads low, and it failed its check on changes. For about 35 chalcogenide glasses and films at room temperature, it gave a median of about 0.75 of the measured value, and 0.6 to 1.15 for eight in ten. Most bulk selenides read about 0.7, as did Ge₂Sb₂Te₅, the best-measured film, while one laboratory's films and two Te-rich glasses mostly read high. It followed the changes among bulk Ge–Ga–Se glasses, but among like tellurides it did worse than assuming none. Other temperatures are unchecked, and many such glasses soften or crystallise below 600 K.", "at_300_k_w_per_m_k": 0.188, "along_x_y_and_z_at_300_k_w_per_m_k": [0.261, 0.121, 0.183], "by_temperature_w_per_m_k": {"100 K": 0.156, "150 K": 0.173, "200 K": 0.181, "250 K": 0.186, "300 K": 0.188, "400 K": 0.191, "500 K": 0.193, "600 K": 0.194}, "notes_on_the_results": {"cautions": ["Its response to a field was very uneven, or off by over 10% by the program's estimate, so it was run again without the field."]}}, "run_times": ["r²SCAN+rVV10 relaxation, perturbation theory with a field and Allen–Feldman sums in our DFT code (100 atoms): 413 s on 16 vCPUs (AMD EPYC).", "r²SCAN+rVV10 relaxation, perturbation theory and Allen–Feldman sums in our DFT code (100 atoms): 635 s on 16 vCPUs (AMD EPYC)."]}